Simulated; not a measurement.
{"formula": "(N2H6)(C2O2N8)", "space_group": "P-1", "property": "spin–orbit splittings at the band edges", "method": {"name": "r²SCAN with spin–orbit coupling", "program": "dft", "known_error": "In our tests on 11 semiconductors with no atom heavier than tellurium, r²SCAN's split-off energies were typically 5% under the measured ones (in Carrier and Wei, arXiv:cond-mat/0403409), while its gaps are usually too narrow, and its spin splittings have had only one test against measurement (Sakano et al., arXiv:1205.3005)."}, "notes": ["The bands, and so the gap, were made self-consistent with spin–orbit coupling, with no atom moved.", "The crystal has an inversion, which with time reversal keeps every level twofold, so no band's spins are split.", "Coordinates of k are in the reciprocal axes of the conventional cell.", "The remaining notes are on the crystal's structure and ground state.", "In a crystal of molecules, the gap in r²SCAN+rVV10 was typically 35 to 45% narrower than by G₀W₀ in our tests."], "structure": {"cell": {"a": 4.753, "b": 5.79, "c": 6.663, "alpha": 97.56, "beta": 91.82, "gamma": 110}, "sites": [["C", "2i", 0.0792, 0.4172, 0.0118], ["H", "2i", 0.2298, 0.7827, 0.449], ["H", "2i", 0.3992, 0.2072, 0.5655], ["H", "2i", 0.4822, 0.8547, 0.665], ["O", "2i", 0.1283, 0.2871, 0.6606], ["N", "2i", 0.1652, 0.2892, 0.8554], ["N", "2i", 0.177, 0.366, 0.1844], ["N", "2i", 0.3156, 0.159, 0.9312], ["N", "2i", 0.3201, 0.2089, 0.1287], ["N", "2i", 0.453, 0.8704, 0.5107]], "relaxed_in": "r²SCAN+rVV10", "starting_structure": "a measured one from the Crystallography Open Database"}, "values": {"r²SCAN_gap_without_the_coupling_eV": 3.5, "r²SCAN_gap_with_the_coupling_eV": 3.5, "valence_top_at": "zone-boundary point k = (0, 0, 0.5)", "conduction_bottom_at": "zone-boundary point k = (0.5, 0, −0.5)", "valence_spin_splitting_meV": 0, "valence_spin_splitting_coefficient_α_eV_Å": 0, "conduction_spin_splitting_meV": 0, "conduction_spin_splitting_coefficient_α_eV_Å": 0}, "ground_state": {"method": "r²SCAN+rVV10", "program": "dft", "energy_above_hull_meV_per_atom": 458, "magnetic_order": "none"}, "notes_on_the_results": {"notes": ["Without the coupling, neither edge is a threefold level that lies clear of the other bands, so no split-off energy is given."]}, "run_times": {"this_property": ["r²SCAN single point (20 atoms, 60 k-points): 9 s on 4 vCPUs (AMD EPYC).", "r²SCAN single point (20 atoms, 240 k-points): 10 s on 16 vCPUs (AMD EPYC).", "r²SCAN single point with band energies (20 atoms, 60 k-points, bands at 203 k-points): 8 s on 16 vCPUs (AMD EPYC).", "r²SCAN single point with band energies (20 atoms, 60 k-points, bands at 14 k-points): 9 s on 4 vCPUs (AMD EPYC).", "r²SCAN+SOC single point with band energies (20 atoms, 60 k-points, with a search for the band edges over many further k-points): 10 s on 16 vCPUs (AMD EPYC).", "Together these used 8.7 vCPU-minutes."]}}